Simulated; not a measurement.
{"material": "Co(0001) on C-ended W₂C(110) (ζ-Fe₂N structure)", "family": "metal films on ceramics with which they would react", "design": {"metal": "Co(0001)", "substrate": "W2C(110):C"}, "interface": "Co(0001) on C-ended W₂C(110) (ζ-Fe₂N structure)", "metal_structure": "hcp", "model": "A clean film on a clean face, at 0 K. It is strained to a common cell with at least six of its atoms to a layer, and never to a smaller one or a multiple of that, even where the two lattices match, so it usually meets the face at many different sites. The work of adhesion is the work to part them, or twice the metal's surface energy if that is less. The contact angle follows from it by the Young–Dupré equation.", "method": "r²SCAN+rVV10 with PAW at 450 eV, in the DFT code. The learned potential PET-MAD searched for the face's reconstruction and the film's placing, and DFT relaxed the lowest that it found, with the ceramic's lower half held and the film's outer layers rigid. There is no dipole correction. Each material's crystal and surface energy, and an insulator's band edges, were calculated once beforehand, and aren't among this design's timed runs.", "check_against_measurements": {"summary": "This method failed its check. On 45 pairs that would react, changes in the work of adhesion were 1.3 J/m² from those of liquid drops, mostly read at second hand, where 0.45 was allowed and predicting none gives 0.94. Under half of the large changes had the right sign. The drops' works were divided by 0.78, for temperature. A real drop lies on the products of its reaction, while this film lies on the unreacted crystal. The angle was not scored, and the height and any barrier are unchecked.", "properties": {}}, "warnings": ["This face's ending names its highest atoms, or an ionic crystal's highest cation, which needn't make up its whole outer plane.", "The pair was screened for reactions by a potential with no spin, which can miss this metal's."], "work_of_adhesion_J_per_m2": 3.53, "work_to_part_J_per_m2": 3.53, "work_to_part_before_sides_relax_J_per_m2": 4.32, "work_to_part_by_PET_MAD_J_per_m2": 3.92, "given_back_as_sides_relax_J_per_m2": {"film": 0.48, "ceramic": 0.32}, "contact_angle_degrees": 67, "metal_surface_energy_J_per_m2": 2.55, "ceramic_surface_energy_mean_of_both_faces_J_per_m2": 3.34, "first_layer_above_highest_ceramic_atom_angstrom": 1.5, "first_layer_to_nearest_ceramic_atom": {"Co–W": {"least_angstrom": 2.35, "mean_angstrom": 2.65, "film_atoms": 22, "film_atoms_near_the_least": 11, "near_means_within_angstrom": 0.35}, "Co–C": {"least_angstrom": 1.89, "mean_angstrom": 2.35, "film_atoms": 22, "film_atoms_near_the_least": 14, "near_means_within_angstrom": 0.35}}, "in_the_top_angstrom_of_a_cell_of_the_bare_face": "4 C and 2 W", "area_angstrom2": 119.7, "film_principal_strains": [0.0442, -0.0096], "angle_as_laid_between_film_shortest_in_plane_bond_and_face_shortest_repeat_degrees": 16.5, "k_mesh": [3, 2, 1], "crystals": ["W₂C is indexed in Pbcn, with a = 4.710 Å, b = 6.064 Å, c = 5.195 Å, as DFT relaxed it. It started from the Materials Project's entry mp-2034, which PET-MAD relaxed first."], "structure_relaxed_by_PET_MAD": {"cell_angstrom": [[7.679, -5.195, 0.0], [7.679, 10.39, 0.0], [0.0, 0.0, 28.781]], "elements": ["W", "W", "W", "W", "W", "W", "C", "C", "C", "C", "C", "C", "C", "C", "C", "C", "C", "C", "W", "W", "W", "W", "W", "W", "W", "W", "W", "W", "W", "W", "W", "W", "W", "W", "W", "W", "W", "W", "W", "W", "W", "W", "C", "C", "C", "C", "C", "C", "C", "C", "C", "C", "C", "C", "W", "W", "W", "W", "W", "W", "W", "W", "W", "W", "W", "W", "W", "W", "W", "W", "W", "W", "W", "W", "W", "W", "W", "W", "C", "C", "C", "C", "C", "C", "C", "C", "C", "C", "C", "C", "W", "W", "W", "W", "W", "W", "W", "W", "W", "W", "W", "W", "W", "W", "W", "W", "W", "W", "Co", "Co", "Co", "Co", "Co", "Co", "Co", "Co", "Co", "Co", "Co", "Co", "Co", "Co", "Co", "Co", "Co", "Co", "Co", "Co", "Co", "Co", "Co", "Co", "Co", "Co", "Co", "Co", "Co", "Co", "Co", "Co", "Co", "Co", "Co", "Co", "Co", "Co", "Co", "Co", "Co", "Co", "Co", "Co", "Co", "Co", "Co", "Co", "Co", "Co", "Co", "Co", "Co", "Co", "Co", "Co", "Co", "Co", "Co", "Co", "Co", "Co", "Co", "Co", "Co", "Co", "Co", "Co", "Co", "Co", "Co", "Co", "Co", "Co", "Co", "Co", "Co", "Co", "Co", "Co", "Co", "Co", "Co", "Co", "Co", "Co", "Co", "Co"], "positions_angstrom": [[2.84, 3.103, 15.509], [10.625, 3.044, 15.607], [2.912, -2.184, 15.53], [6.792, 4.717, 15.498], [14.425, 4.747, 15.474], [6.627, -0.438, 15.552], [8.594, -1.204, 15.986], [8.693, 3.83, 15.657], [8.703, 9.201, 16.003], [4.861, 3.802, 16.024], [12.459, 4.065, 15.988], [4.786, -1.326, 15.598], [3.681, 1.246, 15.02], [11.417, 1.264, 14.853], [11.405, 6.448, 14.812], [7.522, 1.288, 14.774], [7.595, 6.522, 14.839], [7.522, -3.843, 14.825], [1.743, 0.496, 14.824], [9.446, 0.429, 14.773], [9.479, 5.643, 14.811], [5.555, 2.143, 14.804], [5.674, 7.353, 14.898], [5.592, -3.057, 14.715], [4.443, 4.76, 13.895], [12.094, 4.747, 13.904], [4.333, -0.346, 13.801], [8.213, -2.14, 13.905], [8.268, 2.968, 13.791], [8.258, 8.227, 13.914], [3.228, 2.163, 12.937], [10.931, 2.158, 12.94], [10.892, 7.364, 12.888], [7.031, 0.434, 12.898], [7.079, 5.636, 12.905], [7.074, -4.761, 12.882], [9.713, -0.415, 12.029], [9.719, 4.775, 12.009], [2.019, -0.399, 12.006], [5.864, 3.015, 11.998], [13.56, 3.013, 12.021], [5.863, -2.178, 12.008], [3.952, 3.896, 11.995], [11.642, 3.896, 11.996], [3.944, -1.285, 11.95], [7.797, -1.304, 11.994], [7.793, 3.896, 11.955], [7.802, 9.074, 12.0], [6.632, 1.302, 11.028], [6.633, 6.5, 11.042], [6.63, -3.886, 11.029], [2.79, 1.308, 11.046], [10.478, 1.296, 11.054], [10.474, 6.487, 11.034], [4.704, 0.439, 11.012], [4.71, 5.622, 11.057], [12.39, 5.614, 11.04], [8.55, -3.017, 11.04], [8.556, 2.159, 11.021], [8.55, 7.368, 11.04], [7.377, 4.774, 10.085], [7.377, 9.969, 10.085], [7.377, -0.422, 10.085], [3.537, 3.019, 10.085], [11.216, 3.019, 10.085], [3.537, -2.176, 10.085], [6.082, 2.163, 9.182], [6.082, 7.358, 9.182], [6.082, -3.032, 9.182], [2.242, 0.434, 9.183], [9.921, 0.434, 9.183], [9.921, 5.629, 9.183], [4.942, 4.869, 8.243], [12.62, 4.869, 8.243], [4.942, -0.327, 8.243], [8.781, -2.272, 8.242], [8.781, 2.923, 8.242], [8.781, 8.118, 8.242], [6.859, 3.91, 8.284], [6.859, 9.105, 8.284], [6.859, -1.285, 8.284], [3.019, 3.883, 8.284], [10.698, 3.883, 8.284], [3.019, -1.313, 8.284], [3.2, 1.137, 5.502], [10.879, 1.137, 5.502], [10.879, 6.332, 5.502], [7.039, 1.46, 5.5], [7.039, 6.655, 5.5], [7.039, -3.735, 5.5], [7.689, 0.428, 7.279], [7.689, 5.623, 7.279], [7.689, -4.768, 7.279], [3.85, 2.17, 7.279], [11.529, 2.17, 7.279], [11.529, 7.365, 7.279], [10.107, -0.471, 6.526], [10.107, 4.724, 6.526], [2.428, -0.471, 6.526], [6.268, 3.07, 6.526], [6.268, 8.265, 6.526], [6.268, -2.126, 6.526], [9.094, -3.071, 5.757], [9.094, 2.124, 5.757], [9.094, 7.319, 5.757], [5.256, 0.473, 5.756], [5.256, 5.668, 5.756], [12.934, 5.668, 5.756], [21.888, 2.312, 17.404], [19.522, 1.818, 17.434], [22.749, 4.651, 17.692], [20.153, 4.189, 17.432], [17.615, 3.857, 17.594], [25.479, 7.346, 17.719], [23.286, 7.369, 16.388], [20.953, 6.52, 17.41], [18.439, 6.197, 17.19], [15.972, 5.615, 17.346], [28.756, 10.38, 17.525], [26.408, 9.933, 17.424], [23.968, 9.563, 17.434], [21.484, 8.864, 17.54], [19.183, 8.475, 17.642], [24.323, 2.739, 17.452], [24.728, 11.844, 17.42], [22.136, 11.44, 17.435], [19.714, 10.814, 16.473], [25.065, 5.05, 17.327], [22.935, 13.651, 17.422], [28.1, 7.961, 17.39], [22.991, 3.2, 19.432], [20.554, 2.79, 19.34], [23.824, 5.791, 19.342], [21.215, 5.182, 19.383], [18.789, 4.746, 19.358], [26.781, 8.476, 19.37], [24.231, 8.141, 19.391], [21.954, 7.467, 19.349], [19.527, 6.999, 19.357], [17.076, 6.546, 19.328], [22.272, 0.923, 19.347], [27.447, 10.861, 19.424], [25.048, 10.416, 19.354], [22.591, 9.943, 19.362], [20.227, 9.461, 19.432], [25.373, 3.74, 19.4], [25.785, 12.752, 19.367], [23.333, 12.264, 19.352], [20.861, 11.784, 19.35], [26.227, 5.968, 19.324], [16.227, 4.269, 19.409], [29.213, 8.926, 19.37], [21.901, 2.333, 21.277], [19.458, 1.861, 21.277], [22.599, 4.694, 21.277], [20.156, 4.222, 21.277], [17.713, 3.75, 21.277], [25.74, 7.528, 21.277], [23.297, 7.056, 21.277], [20.854, 6.584, 21.277], [18.411, 6.111, 21.277], [15.967, 5.639, 21.277], [28.882, 10.362, 21.277], [26.438, 9.89, 21.277], [23.995, 9.417, 21.277], [21.552, 8.945, 21.277], [19.109, 8.473, 21.277], [24.344, 2.805, 21.277], [24.693, 11.779, 21.277], [22.25, 11.306, 21.277], [19.807, 10.834, 21.277], [25.042, 5.167, 21.277], [22.948, 13.668, 21.277], [28.184, 8.001, 21.277], [22.948, 3.278, 23.281], [20.505, 2.805, 23.281], [23.646, 5.639, 23.281], [21.203, 5.167, 23.281], [18.76, 4.694, 23.281], [26.788, 8.473, 23.281], [24.344, 8.001, 23.281], [21.901, 7.528, 23.281], [19.458, 7.056, 23.281], [17.015, 6.584, 23.281], [22.25, 0.916, 23.281], [27.486, 10.834, 23.281], [25.042, 10.362, 23.281], [22.599, 9.89, 23.281], [20.156, 9.417, 23.281], [25.392, 3.75, 23.281], [25.74, 12.723, 23.281], [23.297, 12.251, 23.281], [20.854, 11.779, 23.281], [26.09, 6.111, 23.281], [16.317, 4.222, 23.281], [29.231, 8.945, 23.281]]}, "structure_relaxed_by_DFT": {"cell_angstrom": [[7.679, -5.195, 0.0], [7.679, 10.39, 0.0], [0.0, 0.0, 28.781]], "elements": ["W", "W", "W", "W", "W", "W", "C", "C", "C", "C", "C", "C", "C", "C", "C", "C", "C", "C", "W", "W", "W", "W", "W", "W", "W", "W", "W", "W", "W", "W", "W", "W", "W", "W", "W", "W", "W", "W", "W", "W", "W", "W", "C", "C", "C", "C", "C", "C", "C", "C", "C", "C", "C", "C", "W", "W", "W", "W", "W", "W", "W", "W", "W", "W", "W", "W", "W", "W", "W", "W", "W", "W", "W", "W", "W", "W", "W", "W", "C", "C", "C", "C", "C", "C", "C", "C", "C", "C", "C", "C", "W", "W", "W", "W", "W", "W", "W", "W", "W", "W", "W", "W", "W", "W", "W", "W", "W", "W", "Co", "Co", "Co", "Co", "Co", "Co", "Co", "Co", "Co", "Co", "Co", "Co", "Co", "Co", "Co", "Co", "Co", "Co", "Co", "Co", "Co", "Co", "Co", "Co", "Co", "Co", "Co", "Co", "Co", "Co", "Co", "Co", "Co", "Co", "Co", "Co", "Co", "Co", "Co", "Co", "Co", "Co", "Co", "Co", "Co", "Co", "Co", "Co", "Co", "Co", "Co", "Co", "Co", "Co", "Co", "Co", "Co", "Co", "Co", "Co", "Co", "Co", "Co", "Co", "Co", "Co", "Co", "Co", "Co", "Co", "Co", "Co", "Co", "Co", "Co", "Co", "Co", "Co", "Co", "Co", "Co", "Co", "Co", "Co", "Co", "Co", "Co", "Co"], "positions_angstrom": [[2.877, 3.127, 15.476], [10.627, 3.073, 15.554], [2.952, -2.115, 15.476], [6.817, 4.694, 15.443], [14.442, 4.729, 15.498], [6.702, -0.453, 15.518], [8.643, -1.246, 15.934], [8.694, 3.851, 15.598], [8.729, 9.182, 15.917], [4.879, 3.841, 15.888], [12.49, 3.972, 15.886], [4.84, -1.304, 15.552], [3.664, 1.274, 14.904], [11.391, 1.268, 14.859], [11.391, 6.472, 14.825], [7.525, 1.329, 14.849], [7.577, 6.53, 14.864], [7.514, -3.864, 14.822], [1.73, 0.459, 14.721], [9.43, 0.433, 14.726], [9.448, 5.635, 14.697], [5.566, 2.16, 14.76], [5.628, 7.36, 14.768], [5.58, -3.046, 14.645], [4.421, 4.786, 13.863], [12.099, 4.776, 13.865], [4.388, -0.337, 13.756], [8.232, -2.166, 13.874], [8.254, 2.955, 13.769], [8.264, 8.222, 13.882], [3.256, 2.165, 12.904], [10.945, 2.155, 12.903], [10.918, 7.372, 12.874], [7.076, 0.433, 12.903], [7.115, 5.647, 12.888], [7.098, -4.756, 12.878], [9.724, -0.412, 12.01], [9.721, 4.782, 12.002], [2.031, -0.408, 11.99], [5.877, 3.013, 12.002], [13.565, 3.012, 11.999], [5.874, -2.177, 11.995], [3.963, 3.904, 11.964], [11.645, 3.9, 11.971], [3.957, -1.281, 11.924], [7.804, -1.304, 11.972], [7.801, 3.888, 11.937], [7.804, 9.075, 11.976], [6.636, 1.298, 11.032], [6.639, 6.498, 11.028], [6.634, -3.89, 11.027], [2.792, 1.305, 11.034], [10.478, 1.296, 11.038], [10.479, 6.49, 11.027], [4.711, 0.447, 10.999], [4.716, 5.627, 11.045], [12.395, 5.624, 11.03], [8.552, -3.024, 11.038], [8.552, 2.156, 11.004], [8.556, 7.366, 11.036], [7.377, 4.774, 10.085], [7.377, 9.969, 10.085], [7.377, -0.422, 10.085], [3.537, 3.019, 10.085], [11.216, 3.019, 10.085], [3.537, -2.176, 10.085], [6.082, 2.163, 9.182], [6.082, 7.358, 9.182], [6.082, -3.032, 9.182], [2.242, 0.434, 9.183], [9.921, 0.434, 9.183], [9.921, 5.629, 9.183], [4.942, 4.869, 8.243], [12.62, 4.869, 8.243], [4.942, -0.327, 8.243], [8.781, -2.272, 8.242], [8.781, 2.923, 8.242], [8.781, 8.118, 8.242], [6.859, 3.91, 8.284], [6.859, 9.105, 8.284], [6.859, -1.285, 8.284], [3.019, 3.883, 8.284], [10.698, 3.883, 8.284], [3.019, -1.313, 8.284], [3.2, 1.137, 5.502], [10.879, 1.137, 5.502], [10.879, 6.332, 5.502], [7.039, 1.46, 5.5], [7.039, 6.655, 5.5], [7.039, -3.735, 5.5], [7.689, 0.428, 7.279], [7.689, 5.623, 7.279], [7.689, -4.768, 7.279], [3.85, 2.17, 7.279], [11.529, 2.17, 7.279], [11.529, 7.365, 7.279], [10.107, -0.471, 6.526], [10.107, 4.724, 6.526], [2.428, -0.471, 6.526], [6.268, 3.07, 6.526], [6.268, 8.265, 6.526], [6.268, -2.126, 6.526], [9.094, -3.071, 5.757], [9.094, 2.124, 5.757], [9.094, 7.319, 5.757], [5.256, 0.473, 5.756], [5.256, 5.668, 5.756], [12.934, 5.668, 5.756], [21.941, 2.152, 17.318], [19.515, 1.767, 17.514], [22.788, 4.479, 17.733], [20.2, 4.131, 17.442], [17.695, 3.776, 17.667], [25.699, 7.234, 17.72], [23.378, 7.06, 16.798], [20.998, 6.411, 17.53], [18.548, 6.156, 17.183], [16.075, 5.561, 17.432], [28.838, 10.267, 17.673], [26.506, 9.843, 17.532], [24.09, 9.414, 17.452], [21.555, 8.778, 17.54], [19.249, 8.478, 17.677], [24.392, 2.652, 17.543], [24.768, 11.741, 17.499], [22.248, 11.349, 17.498], [19.76, 10.84, 16.641], [25.069, 5.018, 17.346], [23.003, 13.591, 17.521], [28.211, 7.914, 17.388], [23.107, 3.16, 19.547], [20.682, 2.78, 19.379], [23.844, 5.708, 19.39], [21.382, 5.119, 19.492], [18.936, 4.7, 19.426], [26.905, 8.448, 19.463], [24.442, 8.042, 19.451], [22.107, 7.47, 19.413], [19.624, 6.993, 19.437], [17.216, 6.5, 19.411], [22.411, 0.869, 19.415], [27.585, 10.841, 19.527], [25.169, 10.365, 19.455], [22.722, 9.896, 19.415], [20.336, 9.404, 19.522], [25.493, 3.714, 19.463], [25.889, 12.719, 19.458], [23.438, 12.218, 19.457], [20.941, 11.748, 19.395], [26.315, 5.97, 19.481], [16.396, 4.208, 19.522], [29.353, 8.862, 19.47], [21.95, 2.242, 21.469], [19.506, 1.77, 21.469], [22.648, 4.604, 21.469], [20.205, 4.132, 21.469], [17.761, 3.659, 21.469], [25.789, 7.438, 21.469], [23.346, 6.965, 21.469], [20.903, 6.493, 21.469], [18.459, 6.021, 21.469], [16.016, 5.548, 21.469], [28.93, 10.271, 21.469], [26.487, 9.799, 21.469], [24.044, 9.327, 21.469], [21.601, 8.855, 21.469], [19.158, 8.382, 21.469], [24.393, 2.715, 21.469], [24.742, 11.688, 21.469], [22.299, 11.216, 21.469], [19.856, 10.744, 21.469], [25.091, 5.076, 21.469], [22.997, 13.577, 21.469], [28.232, 7.91, 21.469], [22.997, 3.187, 23.473], [20.554, 2.715, 23.473], [23.695, 5.549, 23.473], [21.252, 5.076, 23.473], [18.808, 4.604, 23.473], [26.836, 8.382, 23.473], [24.393, 7.91, 23.473], [21.95, 7.438, 23.473], [19.507, 6.965, 23.473], [17.063, 6.493, 23.473], [22.299, 0.826, 23.473], [27.534, 10.744, 23.473], [25.091, 10.271, 23.473], [22.648, 9.799, 23.473], [20.205, 9.327, 23.473], [25.44, 3.659, 23.473], [25.789, 12.633, 23.473], [23.346, 12.161, 23.473], [20.903, 11.688, 23.473], [26.138, 6.021, 23.473], [16.365, 4.132, 23.473], [29.28, 8.855, 23.473]]}, "notes_on_the_results": {"warnings": ["By PET-MAD's energies of known phases, these two would react, by 0.20 eV an atom. This is their contact before any new phase has grown."]}, "run_times": ["search of a film's placings with PET-MAD (196 atoms): 197 s on 16 vCPUs (AMD EPYC).", "r²SCAN+rVV10 relaxation of a slab (196 atoms): 2,616 s on 60 vCPUs (Intel Xeon).", "r²SCAN+rVV10 relaxation of a slab, 5 runs (88 to 108 atoms): 101 to 4,846 s each on 16 vCPUs (Intel Xeon)."]}